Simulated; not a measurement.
{"subject": "Segregation of S in place of Ni to the Σ5 (210)[001] symmetric tilt boundary of NiAl (CsCl type)", "series": ["Guests in place of Ni at the Σ5 (210)[001] symmetric tilt boundary of NiAl (CsCl type), in which the guest changes", "S in place of Ni at the grain boundaries of NiAl (CsCl type), in which the boundary changes"], "method": "Plane-wave PAW r²SCAN, at a cutoff of 480 eV, with no spin–orbit coupling, zero-point energy or entropy. The periodic cell has 176 sites and one guest for every 0.73 nm² of the boundary, 8.6 Å from its images. Its size is fixed, and its second boundary, whose atoms are held, is 14.4 Å away. The learned potential PET-MAD proposed forms at the boundary from 39 starts. r²SCAN relaxed 6 of those forms, mostly the likeliest to be lowest. The perfect crystal, in a cell of 128 sites, was searched likewise. Throughout, the perfect crystal included, the guest replaces one Ni atom. It may prefer another sort of site, which isn't compared here. A guest beside a vacancy wasn't tried, and a large one may lie lower there. Relaxations ran to 0.015 eV/Å, looser than the program's default, on 5 k-points with a Gaussian smearing of 0.25 eV. Each energy is a single point on 27 k-points, at a smearing of 0.15 eV, with a search for lower electronic states, extrapolated to no smearing. In those the program solves a few k-points and interpolates to the rest, which isn't its default, and the search's trials take a coarser mesh. The other cells' meshes are about as dense. The other methods are such single points on r²SCAN's lowest structures, scaled to their own volume of NiAl: PBEsol (360 eV, lengths × 0.9993) and RPBE (360 eV, lengths × 1.0186). Neighbours are an element's atoms up to 1.25 times as far as its nearest. A segregation energy is a form's energy less that of the guest's lowest form in the perfect crystal, so a negative one means that the boundary binds it. Whether the guest would dissolve or precipitate isn't tested.", "known_errors": "In our tests on 6 cases in conducting compounds, twice the area moved the lowest segregation energy by 0.03 eV on average (3% of the mean size, and at most 0.05 eV), and the change in the work of separation by 0.02 eV on average (2% of the mean size, and at most 0.03 eV). Harder searches on other potentials found a form over 0.05 eV lower, in the bulk or at the boundary, in 1 of 20 random cases, and on the faces in 1 of 20. The wider cells were of NiAl, RuAl and TiN, the searches were in those, ZrN and TaN, and neither had a silicide or an antisite.", "lab_check": "Too few measurements could be compared to pass or fail our segregation energies in conducting compounds. Against the only one, a loosely measured free energy in NiAl, r²SCAN bound the guest too strongly, by 438% of the measured size.", "clean_boundary": {"method": "r²SCAN", "crystal": "CsCl type", "sigma": 5, "disorientation_deg": 36.87, "energy_J_m2": 1.189, "excess_volume_A": 0.34, "work_of_separation_J_m2": 3.28, "roomiest_hole_radius_A": 1.98, "roomiest_hole_radius_in_the_bulk_A": 1.6, "repeat_in_coincidence_cells": 1, "found_by": "A search of 932 trials on interatomic potentials, ranked by the learned PET-MAD, varied the grains' slide, the boundary's number of atoms and its repeat, at the crystal's composition. r²SCAN relaxed the lowest candidates, and this is the lowest of those that ended soundly, or the simplest that ties with it."}, "in_the_perfect_crystal": [{"form": "in place of Ni", "r²SCAN": {"site_without_the_guest": {"neighbours": "8 Al at a mean 2.48 Å and 6 Ni at a mean 2.86 Å", "Voronoi_volume_A3": 11.7}, "guest_to_neighbours_A": {"Al": [2.55, 2.55, 2.55, 2.55, 2.55, 2.55, 2.55, 2.55], "Ni": [2.95, 2.95, 2.95, 2.95, 2.95, 2.95]}, "guest_Voronoi_volume_A3": 12.8, "largest_move_of_the_host_A": 0.09, "guest_Bader_charge_e": -1.79}}], "at_the_boundary": [{"form": "in place of Ni, 0.3 Å from the plane", "such_places_per_nm2": 5.45, "r²SCAN": {"site_without_the_guest": {"neighbours": "6 Al at a mean 2.48 Å and 6 Ni at a mean 2.72 Å", "Voronoi_volume_A3": 12.1}, "guest_off_that_site_A": 0.54, "guest_to_neighbours_A": {"Ni": [2.14, 2.31, 2.46], "Al": [2.39, 2.5, 2.56, 2.72, 2.77, 2.89]}, "guest_Voronoi_volume_A3": 12.8, "largest_move_of_the_host_A": 0.26, "guest_Bader_charge_e": -1.48, "segregation_energy_eV": -1.49}}, {"form": "in place of Ni, 0.9 Å from the plane (the tightest site)", "such_places_per_nm2": 5.45, "r²SCAN": {"site_without_the_guest": {"neighbours": "6 Al at a mean 2.41 Å and 6 Ni at a mean 2.69 Å", "Voronoi_volume_A3": 11.3}, "guest_off_that_site_A": 0.8, "guest_to_neighbours_A": {"Ni": [2.11, 2.11], "Al": [2.48, 2.49, 2.58, 2.58, 2.75, 3.01, 3.03, 3.03]}, "guest_Voronoi_volume_A3": 12.7, "largest_move_of_the_host_A": 0.28, "guest_Bader_charge_e": -1.47, "segregation_energy_eV": -1.19}}, {"form": "in place of Ni, 1.1 Å from the plane", "such_places_per_nm2": 5.45, "r²SCAN": {"site_without_the_guest": {"neighbours": "7 Al at a mean 2.44 Å and 5 Ni at a mean 2.84 Å", "Voronoi_volume_A3": 12.1}, "guest_off_that_site_A": 0.71, "guest_to_neighbours_A": {"Al": [2.25, 2.41, 2.47, 2.67, 2.81], "Ni": [2.31, 2.7]}, "guest_Voronoi_volume_A3": 13.9, "largest_move_of_the_host_A": 0.31, "guest_Bader_charge_e": -1.65, "segregation_energy_eV": -1.07}}, {"form": "in place of Ni, 1.7 Å from the plane (the roomiest site)", "such_places_per_nm2": 5.45, "r²SCAN": {"site_without_the_guest": {"neighbours": "8 Al at a mean 2.50 Å and 5 Ni at a mean 2.84 Å", "Voronoi_volume_A3": 12.1}, "guest_off_that_site_A": 0.92, "guest_to_neighbours_A": {"Al": [2.31, 2.32, 2.49, 2.5, 2.86, 2.87], "Ni": [2.36]}, "guest_Voronoi_volume_A3": 14.1, "largest_move_of_the_host_A": 0.47, "guest_Bader_charge_e": -1.81, "segregation_energy_eV": -0.83}}, {"form": "in place of Ni, 2.7 Å from the plane", "such_places_per_nm2": 5.45, "r²SCAN": {"site_without_the_guest": {"neighbours": "8 Al at a mean 2.51 Å and 6 Ni at a mean 2.82 Å", "Voronoi_volume_A3": 11.9}, "guest_off_that_site_A": 0.48, "guest_to_neighbours_A": {"Ni": [2.26, 2.36], "Al": [2.52, 2.53, 2.58, 2.58, 2.62, 2.62, 2.9, 2.9]}, "guest_Voronoi_volume_A3": 12.9, "largest_move_of_the_host_A": 0.37, "guest_Bader_charge_e": -1.49, "segregation_energy_eV": -0.54}}], "lowest_form": {"segregation_energy_eV": {"r²SCAN": -1.49, "PBEsol": -1.33, "RPBE": -1.23}, "agreement": "The methods agree on the sign. In r²SCAN, PBEsol and RPBE the boundary binds the guest. They span 0.26 eV, or 17% of the largest."}, "cohesion": {"method": "The cell is parted at the weakest cut that was found for the clean boundary (others may be as weak) by 13 Å of vacuum, with a dipole correction, and relaxed. The change in the work of separation is the guest's energy on the faces less that in its lowest form at the boundary (Rice and Wang's measure), so a positive one strengthens it and a negative one embrittles it. This is ideal brittle parting, with no plasticity, and it matters only as far as the guest gathers there. r²SCAN relaxed 4 of the potential's forms on the faces.", "lab_check": "Too few measurements could be compared to pass or fail our changes to cohesion in conducting compounds. r²SCAN had the right sign for 0 of 2 guests that mechanical tests find to strengthen NiAl's boundaries, or for 2 of 2 with the guest left where the cut finds it. No other compound was checked.", "doubts": ["Some of these results are doubtful; see the notes after them."], "with_the_guest_in_its_lowest_form_on_or_just_under_either_face": {"form": "0.4 Å beyond the outermost plane of a face that ends in Al and Ni, with one Ni site left empty 2.3 Å away", "r²SCAN": {"site_without_the_guest": {"neighbours": "4 Al at a mean 2.39 Å and 4 Ni at a mean 2.82 Å"}, "guest_off_that_site_A": 2.26, "guest_to_neighbours_A": {"Ni": [2.21, 2.25, 2.28], "Al": [2.43, 2.96]}, "largest_move_of_the_host_A": 0.14, "guest_Bader_charge_e": -0.92, "change_in_work_function_eV": 0.09, "segregation_energy_eV": -4.66}, "change_in_work_of_separation_eV_per_guest": {"r²SCAN": -3.17, "PBEsol": -2.9, "RPBE": -2.72}, "at_this_coverage": {"r²SCAN": {"J_m2": -0.69, "percent_of_the_clean_work": -21.1}}, "agreement": "The methods agree on the sign. In r²SCAN, PBEsol and RPBE it lowers the work of separation of the boundary. They span 0.45 eV, or 14% of the largest."}, "with_the_guest_left_where_that_cut_finds_it": {"form": "0.9 Å beyond the outermost plane of a face that ends in Al and Ni, with one Ni site left empty 1.5 Å away", "r²SCAN": {"site_without_the_guest": {"neighbours": "4 Al at a mean 2.39 Å and 4 Ni at a mean 2.82 Å"}, "guest_off_that_site_A": 1.53, "guest_to_neighbours_A": {"Ni": [2.15], "Al": [2.26, 2.5]}, "largest_move_of_the_host_A": 0.37, "guest_Bader_charge_e": -1.26, "change_in_work_function_eV": 0.26, "segregation_energy_eV": -4.22}, "change_in_work_of_separation_eV_per_guest": {"r²SCAN": -2.73, "PBEsol": -2.38, "RPBE": -2.45}, "at_this_coverage": {"r²SCAN": {"J_m2": -0.6, "percent_of_the_clean_work": -18.2}}, "agreement": "The methods agree on the sign. In r²SCAN, PBEsol and RPBE it lowers the work of this parting, which isn't the easiest. They span 0.35 eV, or 13% of the largest."}, "notes_on_the_results": {"doubts": ["In r²SCAN, on the faces, the cell without the guest is magnetic, which may be an artefact."]}}, "structure": {"about": "The lowest form at the boundary, relaxed in r²SCAN, in Å, from the guest outwards. The boundary is normal to z.", "cell": [[5.728, 6.404, 0.0], [-5.728, 6.404, 0.0], [0.0, 0.0, 28.848]], "atoms": "S 0.00 0.00 0.00; Ni 1.08 0.78 1.68; Ni -1.62 0.68 1.50; Al 1.10 -1.93 -0.87; Ni 2.43 0.13 -0.34; Al -0.30 -1.31 2.11; Al 1.00 0.90 -2.18; Al -1.89 -1.78 -0.83; Al -0.31 2.66 0.72; Al -1.77 0.86 -2.11; Ni -0.42 -1.10 -2.89; Ni -3.30 0.16 -0.36; Ni -0.40 2.92 -1.70; Al 2.56 -1.24 1.91; Al 2.54 2.50 0.72; Al -0.34 1.36 3.44; Ni 2.41 -1.04 -2.76; Al -3.19 -1.21 1.86; Ni -0.46 -3.56 -1.63; Al -0.33 -3.91 0.74; Ni 2.39 2.80 -1.65; Al -3.16 2.46 0.73; Ni 1.14 -0.61 3.95; Ni 1.14 -3.15 2.62; Ni 3.94 0.73 1.60; Al 3.90 -1.73 -0.80; Ni 1.10 3.28 2.63; Ni -0.41 1.53 -4.05; Ni -1.78 -0.62 3.93; Ni -3.22 -1.02 -2.76; Ni -1.79 -3.13 2.64; Al 2.56 1.37 3.42; Ni -3.15 2.75 -1.65; Al 3.86 0.90 -2.14; Ni -1.74 3.26 2.63; Al 1.05 -2.97 -3.48; Al -3.17 1.33 3.34; Al 1.02 4.68 -0.80; Al 1.03 -0.38 -4.74; Al -1.86 -2.96 -3.50; Ni -4.65 0.72 1.59; Ni 2.44 1.55 -4.11; Al 1.04 3.50 -3.51; Al -1.82 -0.38 -4.74; Al -0.32 -2.51 4.60; Al -4.70 0.92 -2.15; Al -1.84 3.50 -3.51; Ni 5.33 0.18 -0.37; Ni -3.23 1.53 -4.08; Al -0.33 5.20 1.90; Ni 3.98 -0.62 3.93; Ni 1.10 2.01 5.28; Al 2.54 -2.51 4.57; Ni -0.39 -2.31 -5.39; Al -0.33 0.06 5.88; Ni -1.78 2.00 5.26; Al -0.33 3.90 4.58; Al -0.33 -5.04 3.38; Ni -4.63 -0.62 3.91; Ni -0.40 5.40 -2.79; Al -3.20 -2.50 4.58; Al 3.88 -0.37 -4.72; Ni 2.46 -2.28 -5.38; Ni -0.41 -4.88 -4.07; Al 2.54 0.07 5.89; Al 1.03 2.19 -6.03; Al -4.68 -0.36 -4.72; Al -1.82 2.19 -6.02; Ni -0.39 0.28 -6.66; Al -3.20 0.06 5.87; Ni -3.25 -2.27 -5.39; Ni -0.39 4.14 -5.38; Ni 1.11 -1.84 6.49; Ni 1.11 -4.40 5.25; Ni -1.76 -1.85 6.49; Ni -1.75 -4.38 5.28; Ni 2.47 0.27 -6.65; Ni -3.25 0.27 -6.65; Al 1.05 -4.23 -6.01; Al 1.05 -1.66 -7.29; Al -1.83 -4.22 -6.03; Al -0.34 2.62 7.17; Al -1.82 -1.66 -7.29; Ni 3.96 -1.84 6.49; Ni 1.09 0.69 7.81; Al 5.40 0.06 5.87; Ni 1.10 4.56 6.49; Ni -1.78 0.68 7.81; Al 2.53 2.63 7.18; Al -0.32 -3.78 7.17; Al -3.20 2.62 7.17; Al 3.91 -1.66 -7.29; Ni -0.38 2.82 -7.97; Al -0.34 -1.23 8.43; Ni 5.34 0.27 -6.64; Al 1.05 0.91 -8.59; Ni -0.38 -3.59 -7.95; Al 1.05 4.75 -7.29; Ni 3.97 0.69 7.81; Ni 2.48 2.81 -7.97; Al -1.81 0.91 -8.58; Al 2.52 -1.23 8.43; Ni 2.49 -3.60 -7.96; Al -3.20 -1.24 8.43; Ni -4.63 0.68 7.81; Ni -0.38 -1.03 -9.19; Al 3.92 0.91 -8.58; Ni 2.49 -1.03 -9.19; Ni 1.09 -3.17 9.09; Ni 1.09 3.23 9.09; Ni -1.77 -3.17 9.09; Ni -3.24 -1.03 -9.19; Ni -1.78 3.23 9.09; Al -4.68 0.91 -8.58; Al -0.35 1.33 9.73; Al -0.34 5.17 8.43; Al 2.52 1.33 9.73; Al -3.21 1.33 9.73; Al 1.06 -2.92 -9.87; Ni 1.08 -0.58 10.36; Al -1.80 -2.93 -9.87; Al 1.06 3.48 -9.87; Ni -1.78 -0.59 10.36; Al -1.81 3.48 -9.87; Ni -0.37 1.61 -10.52; Ni -0.38 5.37 -9.19; Ni 2.49 1.61 -10.52; Al -0.34 -5.07 9.73; Ni 3.95 -0.58 10.36; Al 1.06 -0.37 -11.06; Ni -3.24 1.61 -10.52; Al -1.80 -0.37 -11.06; Al -0.35 -2.51 10.96; Ni -4.64 -0.59 10.36; Al 2.51 -2.51 10.96; Ni -0.37 -4.80 -10.52; Al -0.35 3.89 10.96; Al -3.21 -2.51 10.96; Al 3.93 -0.37 -11.06; Ni 1.08 2.00 11.67; Ni -1.78 2.00 11.67; Al -4.66 -0.37 -11.06; Ni -0.36 -2.30 -11.81; Ni 2.50 -2.29 -11.80; Al -0.35 0.06 12.29; Ni -3.23 -2.29 -11.80; Ni -0.37 4.11 -11.81; Ni 1.08 -4.40 11.67; Al 2.51 0.06 12.29; Ni -1.78 -4.40 11.67; Al -3.22 0.06 12.29; Al 1.07 2.22 -12.55; Ni -0.36 0.27 -12.84; Al -1.79 2.22 -12.55; Ni 1.07 -1.86 12.79; Ni -1.79 -1.86 12.79; Ni 2.50 0.27 -12.84; Ni -3.22 0.27 -12.84; Al 1.07 -4.19 -12.55; Al -1.79 -4.19 -12.55; Al 5.37 0.06 12.29; Ni 3.94 -1.86 12.79; Ni 1.07 4.54 12.79; Al 1.07 -1.51 -13.69; Al -1.79 -1.51 -13.69; Ni 5.37 0.27 -12.84; Al -0.36 2.72 13.66; Ni 1.07 0.81 14.06; Al -0.36 -3.68 13.66; Al 2.50 2.72 13.66; Ni -1.79 0.81 14.06; Al -3.22 2.72 13.66; Al 3.94 -1.51 -13.69; Al 1.07 4.89 -13.69; Ni 3.94 0.81 14.06; Ni -4.65 0.81 14.06"}, "run_times": ["relaxations with the learned potential PET-MAD, which propose the guest's sites, 3 runs (128 to 176 atoms): 100 to 353 s each on 16 vCPUs (AMD EPYC).", "r²SCAN relaxation, 13 runs (128 to 176 atoms): 86 to 674 s each on 8 vCPUs (AMD EPYC, Intel Xeon).", "r²SCAN single point, with a search for lower electronic states, in the DFT code, 5 runs (128 to 176 atoms): 30 to 138 s each on one H200.", "PBEsol stresses of the perfect crystal, for its lattice, in the DFT code (2 atoms): 5 s on 16 vCPUs (AMD EPYC).", "PBEsol single point, with a search for lower electronic states, in the DFT code, 2 runs (128 to 176 atoms): 20 to 36 s each on one H100.", "PBEsol single point, with a search for lower electronic states, in the DFT code (128 atoms): 56 s on 16 vCPUs (AMD EPYC).", "RPBE stresses of the perfect crystal, for its lattice, in the DFT code (2 atoms): 7 s on 16 vCPUs (AMD EPYC).", "RPBE single point, with a search for lower electronic states, in the DFT code, 6 runs (128 to 176 atoms): 20 to 34 s each on one H200.", "RPBE single point, with a search for lower electronic states, in the DFT code (128 atoms): 88 s on 16 vCPUs (AMD EPYC).", "r²SCAN single point, with a search for lower electronic states, in the DFT code, 6 runs (176 atoms): 597 to 999 s each on 16 vCPUs (AMD EPYC, Intel Xeon).", "PBEsol single point, with a search for lower electronic states, in the DFT code, 4 runs (176 atoms): 20 to 32 s each on one H200.", "r²SCAN relaxation (176 atoms): 12 s on one H100.", "r²SCAN relaxation, 5 runs (176 atoms): 10 to 13 s each on one H200."]}